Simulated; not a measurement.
{"material": "VB on ZnO(10-10)", "family": "contacts to zinc oxide and gallium oxide", "design": {"semiconductor": "ZnO", "face": "(10-10)", "contact": "VB"}, "name": "VB on ZnO(10-10)", "semiconductor": "ZnO", "semiconductor_face": "(10-10)", "contact": "VB", "contact_structure": "relaxed from COD 2107291", "contact_space_group": "Cmcm", "spin": "none, so any magnetic order is left out", "terminating_element": null, "segregated_element": null, "method": "Periodic cells of alternating semiconductor and contact, each with two interfaces and its own orientation of the contact, which takes the strain. The learned potential PET-MAD chose each cell's endings and arrangement. Our DFT code then relaxed all but the semiconductor's middle in r²SCAN (PAW, 480 eV). A barrier joins r²SCAN's Fermi level to the bulk's HSE06 band edges through the electrostatic potential in that middle, with spin–orbit coupling in the valence edge. It and the interface energy are means of the cell's two interfaces. The interface energy is against the bulk semiconductor and the strained contact, whose strain energy is the learned potential's, at the chemical potentials given, which are in the middle of any range that is left free, and against the pure element for any added atoms. That with no reservoir has each cell at the potentials that favour it least, of those that the two crystals allow. A relaxation has settled once its forces are under 0.12 eV/Å and the next step promises under 0.03 eV, or once they are under 0.35 eV/Å and two steps have gained under 0.03 eV.", "check_against_measurements": {"summary": "This method failed its comparison with measurements on such contacts. Against published electron barriers of 28 contacts on ZnO and β-Ga₂O₃, it was 0.57 eV off (root mean square), and 0.28 eV too low on average. The difference between two contacts was 0.75 eV off, which is worse than the 0.25 eV of predicting none, as it makes barriers vary with the metal far more than measured ones do. Compounds and interface energies are unchecked. That comparison came before the search was made to favour stoichiometric faces, and a rerun of most of its cases was still worse than predicting none. The calculated gaps of ZnO and β-Ga₂O₃ are only 2.50 and 4.19 eV, against a measured 3.35 (as quoted in Allen's thesis, University of Canterbury, 2008) and 4.88 (as quoted by Mock et al., Physical Review B 96, 245205, 2017), so hole barriers are probably too low. So these values are this method's, and aren't known to be a real contact's.", "properties": {}}, "notes": ["every interface is clean and at 0 K; the search lets the outer 3 to 4 Å of each crystal mix, which for a reactive metal can take up most or all of the contact, as that may be only 11 Å thick", "the search is short and can miss the lowest arrangement, and the barriers have no image lowering or band bending", "the k-mesh is shifted to leave out the zone's centre, so states at a band's very edge aren't sampled; a negative barrier means that the Fermi level lies in the band, and its size is rough", "VASP supplied the band edges' small steps from the k-mesh to the true extrema, and the spin–orbit shift", "in choosing the cells, any more or less O than a stoichiometric face has was priced at whichever end of the semiconductor's range of chemical potentials favours it least"], "caution": "Some of these results are doubtful; see the notes after them.", "electron_barrier_eV": -0.2, "hole_barrier_eV": 2.7, "hse06_band_gap_eV": 2.5, "interface_energy_J_per_m2": 2.74, "interface_energy_with_no_reservoir_J_per_m2": 2.88, "values_are": "means over the cells", "cells_without_a_result": 0, "barrier_standard_error_eV": 0.16, "barrier_standard_error_is": "from the 0.27 eV by which such a contact's cells usually scatter", "chemical_potentials_against_the_elements_eV": {"Zn": -1.64, "O": -1.64, "V": -0.92, "B": -0.92}, "cells": [{"contact_face": "(111)", "contact_strains_percent": [-0.1, -3.4], "area_angstrom2": 67.7, "formula": "B49O64V48Zn64", "electron_barrier_eV": -0.17, "hole_barrier_eV": 2.67, "interface_energy_J_per_m2": 2.78, "rough_electron_barriers_at_the_semiconductors_upper_and_lower_faces_from_the_field_in_its_middle_eV": [-0.02, -0.33], "k_mesh": [4, 4, 1], "largest_force_eV_per_angstrom": 0.047, "relaxation_settled": true, "thickest_mixed_layer_angstrom": 0.1, "contact_atoms": 97, "contact_atoms_over_3.6_angstrom_from_the_semiconductors": 58, "structure_from_the_learned_potential": {"lattice_angstrom": [[6.478, 5.226, 0.0], [-6.478, 5.226, 0.0], [1.588, 0.434, 35.543]], "species": ["B", "B", "B", "B", "V", "V", "V", "V", "V", "V", "V", "V", "B", "B", "B", "B", "B", "B", "B", "B", "V", "V", "V", "V", "V", "V", "V", "B", "B", "V", "B", "B", "O", "B", "O", "Zn", "O", "Zn", "Zn", "Zn", "O", "Zn", "Zn", "O", "O", "O", "Zn", "O", "Zn", "O", "O", "O", "Zn", "O", "Zn", "Zn", "Zn", "Zn", "O", "Zn", "O", "Zn", "O", "Zn", "O", "Zn", "O", "Zn", "O", "Zn", "O", "Zn", "O", "Zn", "O", "Zn", "O", "Zn", "O", "Zn", "O", "Zn", "O", "Zn", "O", "Zn", "O", "Zn", "O", "Zn", "O", "Zn", "O", "Zn", "O", "Zn", "O", "Zn", "O", "Zn", "O", "Zn", "O", "Zn", "O", "Zn", "O", "Zn", "O", "Zn", "O", "Zn", "O", "Zn", "O", "Zn", "O", "Zn", "O", "Zn", "O", "Zn", "Zn", "Zn", "Zn", "O", "O", "O", "O", "O", "O", "O", "Zn", "Zn", "Zn", "O", "Zn", "Zn", "Zn", "Zn", "O", "Zn", "O", "O", "O", "O", "Zn", "O", "Zn", "O", "O", "Zn", "Zn", "O", "Zn", "Zn", "Zn", "Zn", "O", "O", "O", "B", "B", "B", "V", "B", "V", "V", "V", "V", "V", "V", "V", "B", "B", "B", "B", "B", "B", "B", "B", "V", "V", "V", "V", "V", "V", "V", "V", "B", "B", "B", "B", "B", "B", "B", "B", "V", "V", "V", "V", "V", "V", "V", "V", "B", "B", "B", "B", "B", "B", "B", "B", "V", "V", "V", "V", "V", "V", "V", "V", "B", "B", "B", "B"], "cartesian_positions_angstrom": [[-0.365, 6.737, -13.747], [-1.981, 2.821, -13.739], [2.884, 4.128, -13.71], [-5.235, 5.44, -13.708], [-3.995, 3.622, -13.573], [0.876, 4.92, -13.543], [-2.365, 7.544, -13.534], [-0.746, 1.011, -13.52], [-1.688, 4.97, -13.177], [-0.061, 8.893, -13.153], [1.573, 2.367, -13.113], [3.206, 6.27, -13.11], [1.187, 7.059, -13.008], [-3.704, 5.768, -12.961], [-0.442, 3.167, -12.96], [4.426, 4.468, -12.92], [1.556, 5.928, -11.674], [-3.353, 4.584, -11.657], [-0.046, 2.039, -11.646], [-1.687, 8.493, -11.588], [-0.453, 6.645, -11.542], [-2.089, 2.746, -11.54], [2.796, 4.099, -11.497], [-5.365, 5.392, -11.388], [1.842, 8.06, -11.248], [-3.014, 6.683, -11.132], [0.224, 4.202, -11.12], [-1.8, 4.879, -11.08], [-0.115, 8.76, -11.02], [5.112, 5.435, -10.983], [1.5, 2.401, -10.906], [3.016, 6.25, -10.773], [3.428, 5.233, -9.788], [-1.542, 5.778, -9.656], [-0.09, 0.41, -9.469], [-0.437, 2.378, -9.388], [-0.22, 5.834, -9.273], [-3.206, 2.935, -9.243], [2.591, 2.86, -9.181], [0.528, 7.944, -9.163], [-2.667, 6.232, -9.012], [3.268, 5.239, -7.575], [0.002, 10.41, -7.561], [-0.018, 3.159, -7.566], [3.152, 3.276, -7.442], [0.002, 8.428, -7.409], [0.022, 5.127, -7.369], [-3.206, 3.3, -7.372], [-3.211, 5.27, -7.311], [4.856, 5.824, -6.624], [1.67, 5.842, -6.613], [-4.897, 5.842, -6.567], [-1.662, 7.818, -6.56], [-1.554, 5.843, -6.463], [-1.589, 2.568, -6.503], [1.635, 7.815, -6.479], [1.545, 2.586, -6.482], [1.628, 5.245, -4.662], [1.61, 3.264, -4.677], [-1.616, 5.211, -4.598], [-1.614, 3.233, -4.68], [4.857, 5.226, -4.679], [-1.627, 8.474, -4.706], [-4.867, 5.232, -4.644], [1.622, 8.48, -4.664], [0.0, 2.62, -3.74], [0.0, 0.64, -3.74], [-3.239, 2.62, -3.74], [3.239, 5.866, -3.74], [3.239, 2.62, -3.74], [-3.239, 5.866, -3.74], [0.0, 7.846, -3.74], [0.0, 5.866, -3.74], [3.239, 5.233, -1.87], [3.239, 3.253, -1.87], [0.0, 5.233, -1.87], [0.0, 3.253, -1.87], [0.0, 0.008, -1.87], [0.0, 8.479, -1.87], [-3.239, 5.233, -1.87], [-3.239, 3.253, -1.87], [1.619, 2.62, -0.935], [-4.858, 5.866, -0.935], [-1.619, 2.62, -0.935], [4.858, 5.866, -0.935], [-1.619, 7.846, -0.935], [-1.619, 5.866, -0.935], [1.619, 7.846, -0.935], [1.619, 5.866, -0.935], [4.858, 5.233, 0.935], [-1.619, 8.479, 0.935], [1.619, 5.233, 0.935], [1.619, 3.253, 0.935], [-4.858, 5.233, 0.935], [1.619, 8.479, 0.935], [-1.619, 5.233, 0.935], [-1.619, 3.253, 0.935], [3.239, 2.62, 1.87], [-3.239, 5.866, 1.87], [0.0, 2.62, 1.87], [0.0, 0.64, 1.87], [0.0, 7.846, 1.87], [0.0, 5.866, 1.87], [-3.239, 2.62, 1.87], [3.239, 5.866, 1.87], [0.0, 0.008, 3.74], [0.0, 8.479, 3.74], [3.239, 5.233, 3.74], [3.239, 3.253, 3.74], [-3.239, 5.233, 3.74], [-3.239, 3.253, 3.74], [0.0, 5.233, 3.74], [0.0, 3.253, 3.74], [-1.617, 7.84, 4.653], [-1.621, 5.862, 4.688], [1.619, 2.613, 4.644], [-4.852, 5.862, 4.68], [1.622, 7.854, 4.663], [1.618, 5.874, 4.662], [-1.625, 2.621, 4.654], [4.857, 5.867, 4.667], [1.62, 5.2, 6.478], [4.843, 5.199, 6.491], [-4.819, 5.205, 6.511], [-1.625, 5.201, 6.522], [-1.652, 3.226, 6.558], [1.615, 3.22, 6.556], [1.635, 8.454, 6.579], [-1.617, 8.442, 6.57], [0.007, 0.588, 7.401], [3.224, 5.839, 7.434], [0.012, 5.842, 7.441], [-0.027, 2.562, 7.416], [-3.247, 7.788, 7.436], [0.016, 7.815, 7.455], [-3.222, 5.814, 7.526], [3.236, 7.82, 7.521], [-0.004, 10.361, 9.2], [0.112, 5.133, 9.223], [3.206, 5.16, 9.239], [-0.074, 3.173, 9.311], [-3.218, 5.147, 9.368], [3.246, 3.171, 9.376], [0.003, 8.386, 9.424], [-3.258, 3.183, 9.474], [4.852, 5.801, 10.088], [-1.637, 7.635, 10.138], [-4.885, 5.836, 10.166], [1.584, 2.589, 10.224], [1.644, 5.847, 10.268], [-1.515, 5.696, 10.263], [-1.626, 2.514, 10.329], [1.606, 7.816, 10.412], [1.045, 3.521, 11.86], [4.792, 5.065, 11.87], [-0.838, 4.908, 11.876], [-5.485, 5.501, 11.919], [2.211, 5.296, 12.038], [1.654, 8.117, 12.477], [-1.855, 2.524, 12.526], [-3.264, 6.923, 12.619], [-4.781, 4.024, 13.483], [-1.451, 1.466, 13.493], [3.338, 2.759, 13.574], [1.258, 3.517, 13.667], [0.017, 5.395, 13.679], [2.996, 7.433, 13.761], [-1.93, 6.168, 13.863], [-0.303, 10.09, 13.898], [3.649, 4.914, 14.161], [0.409, 7.526, 14.166], [-4.441, 6.223, 14.214], [-1.247, 3.608, 14.208], [1.6, 5.668, 14.27], [-1.589, 8.299, 14.315], [-3.253, 4.385, 14.312], [0.038, 1.766, 14.341], [1.994, 4.503, 15.602], [-2.868, 3.202, 15.625], [-1.244, 7.136, 15.655], [0.382, 0.604, 15.66], [-4.869, 3.994, 15.784], [-1.626, 1.396, 15.791], [3.217, 2.701, 15.804], [-0.008, 5.307, 15.826], [2.304, 6.649, 16.196], [-2.56, 5.351, 16.222], [-0.94, 9.274, 16.228], [0.68, 2.743, 16.233], [3.532, 4.846, 16.393], [0.302, 7.458, 16.396], [-1.326, 3.541, 16.405], [-4.558, 6.154, 16.416], [0.663, 6.27, 17.693], [-4.202, 4.959, 17.698], [3.894, 3.658, 17.7], [-0.963, 2.348, 17.694], [-2.973, 3.145, 17.855], [-1.351, 7.069, 17.87], [0.268, 0.536, 17.873], [1.891, 4.454, 17.859], [-0.653, 4.501, 18.288], [0.966, 8.419, 18.287], [-3.89, 7.114, 18.296], [4.206, 5.805, 18.29], [2.202, 6.604, 18.453], [-2.661, 5.3, 18.463], [-1.04, 9.22, 18.469], [0.58, 2.686, 18.466], [2.563, 5.412, 19.752], [-2.301, 4.106, 19.741], [-0.68, 8.027, 19.757], [0.94, 1.496, 19.762], [-1.065, 2.293, 19.922], [0.554, 6.212, 19.916], [-4.306, 4.911, 19.929], [3.794, 3.603, 19.932], [1.254, 3.645, 20.351], [2.874, 7.563, 20.336], [-1.994, 6.262, 20.35], [6.108, 4.955, 20.365], [4.107, 5.752, 20.527], [-0.759, 4.44, 20.502], [0.861, 8.362, 20.512], [-3.999, 7.059, 20.533]]}, "structure_relaxed_in_r2scan": {"lattice_angstrom": [[6.478, 5.226, 0.0], [-6.478, 5.226, 0.0], [1.559, 0.409, 35.574]], "species": ["B", "B", "B", "B", "V", "V", "V", "V", "V", "V", "V", "V", "B", "B", "B", "B", "B", "B", "B", "B", "V", "V", "V", "V", "V", "V", "V", "B", "B", "V", "B", "B", "O", "B", "O", "Zn", "O", "Zn", "Zn", "Zn", "O", "Zn", "Zn", "O", "O", "O", "Zn", "O", "Zn", "O", "O", "O", "Zn", "O", "Zn", "Zn", "Zn", "Zn", "O", "Zn", "O", "Zn", "O", "Zn", "O", "Zn", "O", "Zn", "O", "Zn", "O", "Zn", "O", "Zn", "O", "Zn", "O", "Zn", "O", "Zn", "O", "Zn", "O", "Zn", "O", "Zn", "O", "Zn", "O", "Zn", "O", "Zn", "O", "Zn", "O", "Zn", "O", "Zn", "O", "Zn", "O", "Zn", "O", "Zn", "O", "Zn", "O", "Zn", "O", "Zn", "O", "Zn", "O", "Zn", "O", "Zn", "O", "Zn", "O", "Zn", "O", "Zn", "Zn", "Zn", "Zn", "O", "O", "O", "O", "O", "O", "O", "Zn", "Zn", "Zn", "O", "Zn", "Zn", "Zn", "Zn", "O", "Zn", "O", "O", "O", "O", "Zn", "O", "Zn", "O", "O", "Zn", "Zn", "O", "Zn", "Zn", "Zn", "Zn", "O", "O", "O", "B", "B", "B", "V", "B", "V", "V", "V", "V", "V", "V", "V", "B", "B", "B", "B", "B", "B", "B", "B", "V", "V", "V", "V", "V", "V", "V", "V", "B", "B", "B", "B", "B", "B", "B", "B", "V", "V", "V", "V", "V", "V", "V", "V", "B", "B", "B", "B", "B", "B", "B", "B", "V", "V", "V", "V", "V", "V", "V", "V", "B", "B", "B", "B"], "cartesian_positions_angstrom": [[-0.357, 6.746, -13.776], [-1.982, 2.83, -13.754], [2.89, 4.141, -13.732], [-5.234, 5.452, -13.72], [-4.0, 3.637, -13.593], [0.869, 4.925, -13.579], [-2.366, 7.557, -13.568], [-0.75, 1.02, -13.551], [-1.688, 4.986, -13.188], [-0.06, 8.9, -13.176], [1.577, 2.376, -13.128], [3.208, 6.274, -13.116], [1.191, 7.059, -13.015], [-3.709, 5.775, -12.97], [-0.436, 3.172, -12.981], [4.431, 4.475, -12.937], [1.543, 5.91, -11.661], [-3.365, 4.585, -11.63], [-0.05, 2.049, -11.659], [-1.687, 8.491, -11.593], [-0.459, 6.667, -11.611], [-2.087, 2.758, -11.577], [2.807, 4.114, -11.528], [-5.378, 5.428, -11.385], [1.841, 8.052, -11.248], [-3.019, 6.687, -11.134], [0.213, 4.211, -11.111], [-1.795, 4.913, -11.103], [-0.102, 8.764, -11.049], [5.115, 5.436, -10.994], [1.493, 2.415, -10.902], [3.005, 6.261, -10.756], [3.43, 5.281, -9.767], [-1.517, 5.75, -9.663], [-0.123, 0.391, -9.467], [-0.442, 2.376, -9.395], [-0.206, 5.81, -9.232], [-3.208, 2.911, -9.226], [2.583, 2.911, -9.201], [0.548, 7.881, -9.167], [-2.632, 6.252, -9.026], [3.271, 5.267, -7.604], [0.002, 10.401, -7.577], [-0.026, 3.163, -7.539], [3.149, 3.303, -7.445], [-0.004, 8.432, -7.41], [0.016, 5.131, -7.37], [-3.206, 3.328, -7.346], [-3.203, 5.295, -7.355], [4.857, 5.835, -6.614], [1.671, 5.852, -6.604], [-4.892, 5.849, -6.574], [-1.665, 7.827, -6.573], [-1.561, 5.858, -6.45], [-1.594, 2.58, -6.499], [1.632, 7.832, -6.489], [1.548, 2.594, -6.494], [1.63, 5.246, -4.682], [1.611, 3.264, -4.668], [-1.617, 5.211, -4.612], [-1.614, 3.234, -4.658], [4.856, 5.226, -4.698], [-1.629, 8.477, -4.694], [-4.866, 5.234, -4.669], [1.621, 8.483, -4.652], [0.0, 2.62, -3.74], [0.0, 0.64, -3.74], [-3.239, 2.62, -3.74], [3.239, 5.866, -3.74], [3.239, 2.62, -3.74], [-3.239, 5.866, -3.74], [0.0, 7.846, -3.74], [0.0, 5.866, -3.74], [3.239, 5.233, -1.87], [3.239, 3.253, -1.87], [0.0, 5.233, -1.87], [0.0, 3.253, -1.87], [0.0, 0.008, -1.87], [0.0, 8.479, -1.87], [-3.239, 5.233, -1.87], [-3.239, 3.253, -1.87], [1.619, 2.62, -0.935], [-4.858, 5.866, -0.935], [-1.619, 2.62, -0.935], [4.858, 5.866, -0.935], [-1.619, 7.846, -0.935], [-1.619, 5.866, -0.935], [1.619, 7.846, -0.935], [1.619, 5.866, -0.935], [4.858, 5.233, 0.935], [-1.619, 8.479, 0.935], [1.619, 5.233, 0.935], [1.619, 3.253, 0.935], [-4.858, 5.233, 0.935], [1.619, 8.479, 0.935], [-1.619, 5.233, 0.935], [-1.619, 3.253, 0.935], [3.239, 2.62, 1.87], [-3.239, 5.866, 1.87], [0.0, 2.62, 1.87], [0.0, 0.64, 1.87], [0.0, 7.846, 1.87], [0.0, 5.866, 1.87], [-3.239, 2.62, 1.87], [3.239, 5.866, 1.87], [0.0, 0.008, 3.74], [0.0, 8.479, 3.74], [3.239, 5.233, 3.74], [3.239, 3.253, 3.74], [-3.239, 5.233, 3.74], [-3.239, 3.253, 3.74], [0.0, 5.233, 3.74], [0.0, 3.253, 3.74], [-1.618, 7.843, 4.671], [-1.621, 5.864, 4.676], [1.62, 2.615, 4.667], [-4.852, 5.863, 4.67], [1.624, 7.856, 4.682], [1.618, 5.876, 4.648], [-1.626, 2.623, 4.672], [4.858, 5.87, 4.654], [1.629, 5.211, 6.483], [4.847, 5.218, 6.5], [-4.811, 5.22, 6.525], [-1.622, 5.214, 6.531], [-1.651, 3.239, 6.553], [1.627, 3.231, 6.557], [1.639, 8.469, 6.569], [-1.617, 8.463, 6.559], [0.012, 0.617, 7.386], [3.227, 5.874, 7.418], [0.02, 5.86, 7.419], [-0.023, 2.589, 7.441], [-3.231, 7.805, 7.479], [0.014, 7.834, 7.474], [-3.214, 5.832, 7.521], [3.236, 7.855, 7.556], [0.004, 10.393, 9.203], [0.099, 5.206, 9.234], [3.222, 5.189, 9.234], [-0.084, 3.239, 9.304], [-3.183, 5.224, 9.408], [3.264, 3.203, 9.384], [0.028, 8.42, 9.387], [-3.253, 3.252, 9.484], [4.856, 5.866, 10.051], [-1.595, 7.8, 10.35], [-4.88, 5.902, 10.158], [1.583, 2.645, 10.22], [1.666, 5.89, 10.268], [-1.495, 5.803, 10.284], [-1.628, 2.551, 10.345], [1.602, 7.856, 10.423], [0.997, 3.575, 11.831], [4.849, 4.934, 11.794], [-0.779, 4.956, 11.859], [-5.519, 5.464, 11.882], [2.286, 5.265, 12.016], [1.675, 8.112, 12.503], [-1.866, 2.496, 12.523], [-3.306, 6.948, 12.648], [-4.789, 4.015, 13.487], [-1.459, 1.429, 13.435], [3.354, 2.774, 13.575], [1.258, 3.504, 13.646], [0.008, 5.381, 13.71], [2.99, 7.427, 13.791], [-1.931, 6.17, 13.884], [-0.3, 10.069, 13.878], [3.642, 4.908, 14.178], [0.408, 7.496, 14.199], [-4.438, 6.201, 14.236], [-1.247, 3.585, 14.233], [1.6, 5.652, 14.284], [-1.584, 8.306, 14.329], [-3.255, 4.378, 14.328], [0.041, 1.76, 14.333], [1.985, 4.49, 15.616], [-2.871, 3.188, 15.641], [-1.249, 7.121, 15.681], [0.378, 0.595, 15.66], [-4.874, 3.982, 15.794], [-1.627, 1.384, 15.787], [3.212, 2.685, 15.809], [-0.014, 5.29, 15.844], [2.304, 6.634, 16.222], [-2.562, 5.334, 16.247], [-0.939, 9.257, 16.25], [0.68, 2.734, 16.265], [3.526, 4.83, 16.4], [0.298, 7.44, 16.417], [-1.332, 3.524, 16.423], [-4.567, 6.141, 16.427], [0.653, 6.258, 17.71], [-4.215, 4.946, 17.707], [3.882, 3.648, 17.702], [-0.973, 2.333, 17.703], [-2.987, 3.126, 17.866], [-1.367, 7.05, 17.883], [0.254, 0.523, 17.881], [1.875, 4.435, 17.874], [-0.662, 4.486, 18.31], [0.958, 8.403, 18.3], [-3.899, 7.097, 18.31], [4.197, 5.788, 18.306], [2.191, 6.585, 18.472], [-2.674, 5.278, 18.477], [-1.055, 9.201, 18.478], [0.566, 2.668, 18.482], [2.544, 5.4, 19.762], [-2.321, 4.092, 19.758], [-0.701, 8.02, 19.766], [0.921, 1.485, 19.774], [-1.089, 2.276, 19.931], [0.527, 6.197, 19.924], [-4.328, 4.897, 19.937], [3.77, 3.588, 19.942], [1.236, 3.634, 20.367], [2.856, 7.545, 20.352], [-2.017, 6.249, 20.363], [6.09, 4.944, 20.373], [4.085, 5.736, 20.55], [-0.783, 4.42, 20.525], [0.841, 8.345, 20.523], [-4.021, 7.042, 20.55]]}}, {"contact_face": "(111)", "contact_strains_percent": [0.5, -4.0], "area_angstrom2": 33.8, "formula": "B24O28V24Zn28", "electron_barrier_eV": -0.3, "hole_barrier_eV": 2.8, "interface_energy_J_per_m2": 2.82, "rough_electron_barriers_at_the_semiconductors_upper_and_lower_faces_from_the_field_in_its_middle_eV": [-0.13, -0.47], "k_mesh": [6, 4, 1], "largest_force_eV_per_angstrom": 0.114, "relaxation_settled": true, "thickest_mixed_layer_angstrom": 0.0, "contact_atoms": 48, "contact_atoms_over_3.6_angstrom_from_the_semiconductors": 29, "structure_from_the_learned_potential": {"lattice_angstrom": [[0.0, 5.226, 0.0], [-6.478, 0.0, 0.0], [-0.86, 1.964, 32.57]], "species": ["B", "B", "V", "V", "V", "V", "B", "B", "B", "B", "V", "V", "V", "V", "B", "B", "O", "Zn", "O", "Zn", "Zn", "O", "Zn", "O", "O", "O", "Zn", "Zn", "Zn", "O", "Zn", "O", "Zn", "O", "Zn", "O", "Zn", "O", "Zn", "O", "Zn", "O", "Zn", "O", "Zn", "O", "Zn", "O", "Zn", "O", "Zn", "O", "Zn", "O", "Zn", "O", "Zn", "O", "Zn", "O", "Zn", "Zn", "O", "O", "O", "O", "Zn", "Zn", "Zn", "Zn", "O", "O", "B", "B", "V", "V", "V", "V", "B", "B", "B", "B", "V", "V", "V", "V", "B", "B", "B", "B", "V", "V", "V", "V", "B", "B", "B", "B", "V", "V", "V", "V", "B", "B"], "cartesian_positions_angstrom": [[-3.262, 3.73, -13.732], [-6.509, 1.121, -13.674], [-5.276, 2.953, -13.524], [-2.03, 0.328, -13.508], [-1.308, 2.905, -13.083], [-4.556, 0.313, -13.083], [-3.318, 2.108, -12.934], [-6.551, 4.734, -12.884], [-4.534, 2.074, -11.693], [-1.316, 4.61, -11.587], [-3.34, 3.863, -11.585], [-6.536, 1.206, -11.414], [-2.587, 1.189, -11.078], [-5.792, 3.815, -11.071], [-1.409, 3.021, -10.863], [-4.32, 0.015, -9.998], [-5.71, 0.129, -9.709], [-3.556, 2.918, -9.326], [-3.417, 0.763, -9.229], [-0.271, 2.485, -9.161], [-6.405, 5.156, -7.542], [-3.276, 3.241, -7.439], [-3.199, 5.211, -7.366], [-0.041, 3.19, -7.421], [-1.533, 0.601, -6.608], [-4.864, 0.598, -6.556], [-1.678, 2.574, -6.488], [-4.88, 2.569, -6.49], [-4.863, -0.003, -4.636], [-4.86, 3.247, -4.676], [-1.609, 0.007, -4.651], [-1.625, 3.255, -4.68], [0.0, 2.62, -3.74], [0.0, 0.64, -3.74], [-3.239, 2.62, -3.74], [-3.239, 0.64, -3.74], [-3.239, 0.008, -1.87], [-3.239, 3.253, -1.87], [0.0, 0.008, -1.87], [0.0, 3.253, -1.87], [-4.858, 2.62, -0.935], [-4.858, 0.64, -0.935], [-1.619, 2.62, -0.935], [-1.619, 0.64, -0.935], [-1.619, 0.008, 0.935], [-1.619, 3.253, 0.935], [-4.858, 0.008, 0.935], [-4.858, 3.253, 0.935], [-3.239, 2.62, 1.87], [-3.239, 0.64, 1.87], [0.0, 2.62, 1.87], [0.0, 0.64, 1.87], [0.0, 0.008, 3.74], [0.0, 3.253, 3.74], [-3.239, 0.008, 3.74], [-3.239, 3.253, 3.74], [-1.626, 2.63, 4.684], [-1.607, 0.65, 4.663], [-4.862, 2.626, 4.655], [-4.857, 0.652, 4.638], [-4.81, 5.2, 6.439], [-1.533, 5.2, 6.479], [-4.944, 3.222, 6.58], [-1.666, 3.233, 6.644], [-3.167, 0.738, 7.265], [-6.403, 0.572, 7.442], [-0.06, 2.534, 7.514], [-3.346, 2.67, 7.556], [-3.241, 5.145, 8.95], [-5.913, 5.031, 9.15], [-0.278, 2.422, 9.61], [-4.325, 2.198, 9.652], [-5.549, 2.137, 10.407], [-2.256, 4.69, 10.702], [-4.247, 3.888, 10.832], [-1.104, 1.241, 10.919], [-0.32, 3.83, 11.251], [-3.522, 1.266, 11.277], [-5.593, 0.441, 11.39], [-2.326, 3.104, 11.44], [-0.305, 0.353, 12.702], [-3.55, 2.976, 12.709], [-5.554, 2.178, 12.814], [-2.316, 4.788, 12.909], [-4.836, 4.76, 13.275], [-1.595, 2.138, 13.307], [-0.359, 3.959, 13.473], [-3.603, 1.355, 13.48], [-4.826, 1.27, 14.748], [-1.578, 3.877, 14.769], [-3.59, 3.088, 14.928], [-0.346, 0.478, 14.927], [-6.103, 3.054, 15.359], [-2.865, 0.442, 15.364], [-4.872, 4.875, 15.526], [-1.63, 2.26, 15.541], [-6.093, 4.789, 16.811], [-2.853, 2.177, 16.816], [-4.859, 1.388, 16.981], [-1.618, 3.994, 16.994], [-0.894, 1.352, 17.432], [-4.136, 3.96, 17.412], [-6.143, 3.17, 17.6], [-2.898, 0.558, 17.584]]}, "structure_relaxed_in_r2scan": {"lattice_angstrom": [[0.0, 5.226, 0.0], [-6.478, 0.0, 0.0], [-0.913, 1.971, 32.56]], "species": ["B", "B", "V", "V", "V", "V", "B", "B", "B", "B", "V", "V", "V", "V", "B", "B", "O", "Zn", "O", "Zn", "Zn", "O", "Zn", "O", "O", "O", "Zn", "Zn", "Zn", "O", "Zn", "O", "Zn", "O", "Zn", "O", "Zn", "O", "Zn", "O", "Zn", "O", "Zn", "O", "Zn", "O", "Zn", "O", "Zn", "O", "Zn", "O", "Zn", "O", "Zn", "O", "Zn", "O", "Zn", "O", "Zn", "Zn", "O", "O", "O", "O", "Zn", "Zn", "Zn", "Zn", "O", "O", "B", "B", "V", "V", "V", "V", "B", "B", "B", "B", "V", "V", "V", "V", "B", "B", "B", "B", "V", "V", "V", "V", "B", "B", "B", "B", "V", "V", "V", "V", "B", "B"], "cartesian_positions_angstrom": [[-3.197, 3.739, -13.726], [-6.446, 1.124, -13.675], [-5.217, 2.961, -13.538], [-1.965, 0.336, -13.503], [-1.237, 2.914, -13.093], [-4.49, 0.318, -13.083], [-3.254, 2.117, -12.938], [-6.483, 4.74, -12.872], [-4.466, 2.09, -11.693], [-1.257, 4.624, -11.589], [-3.266, 3.862, -11.572], [-6.444, 1.223, -11.417], [-2.538, 1.221, -11.062], [-5.706, 3.802, -11.05], [-1.338, 3.001, -10.89], [-4.386, 0.064, -10.049], [-5.762, 0.192, -9.675], [-3.904, 2.842, -9.32], [-3.43, 0.759, -9.28], [-0.197, 2.527, -9.14], [-6.407, 5.167, -7.536], [-3.319, 3.245, -7.463], [-3.211, 5.203, -7.421], [-0.088, 3.219, -7.37], [-1.555, 0.611, -6.632], [-4.859, 0.614, -6.558], [-1.733, 2.587, -6.503], [-4.905, 2.585, -6.486], [-4.861, 0.003, -4.655], [-4.863, 3.254, -4.658], [-1.61, 0.01, -4.684], [-1.63, 3.256, -4.67], [0.0, 2.62, -3.74], [0.0, 0.64, -3.74], [-3.239, 2.62, -3.74], [-3.239, 0.64, -3.74], [-3.239, 0.008, -1.87], [-3.239, 3.253, -1.87], [0.0, 0.008, -1.87], [0.0, 3.253, -1.87], [-4.858, 2.62, -0.935], [-4.858, 0.64, -0.935], [-1.619, 2.62, -0.935], [-1.619, 0.64, -0.935], [-1.619, 0.008, 0.935], [-1.619, 3.253, 0.935], [-4.858, 0.008, 0.935], [-4.858, 3.253, 0.935], [-3.239, 2.62, 1.87], [-3.239, 0.64, 1.87], [0.0, 2.62, 1.87], [0.0, 0.64, 1.87], [0.0, 0.008, 3.74], [0.0, 3.253, 3.74], [-3.239, 0.008, 3.74], [-3.239, 3.253, 3.74], [-1.626, 2.64, 4.715], [-1.607, 0.658, 4.652], [-4.862, 2.627, 4.674], [-4.855, 0.652, 4.631], [-4.798, 5.23, 6.458], [-1.542, 5.237, 6.497], [-4.961, 3.25, 6.56], [-1.666, 3.268, 6.644], [-3.167, 0.817, 7.264], [-6.401, 0.591, 7.442], [-0.066, 2.548, 7.526], [-3.366, 2.75, 7.606], [-3.227, 5.153, 8.932], [-5.874, 4.989, 9.122], [-0.282, 2.393, 9.609], [-4.335, 2.12, 9.65], [-5.549, 2.095, 10.395], [-2.248, 4.667, 10.698], [-4.237, 3.863, 10.824], [-1.088, 1.209, 10.91], [-0.316, 3.822, 11.257], [-3.526, 1.233, 11.291], [-5.581, 0.412, 11.379], [-2.317, 3.081, 11.442], [-0.297, 0.338, 12.708], [-3.548, 2.958, 12.693], [-5.558, 2.163, 12.816], [-2.318, 4.775, 12.897], [-4.825, 4.75, 13.284], [-1.584, 2.133, 13.308], [-0.357, 3.95, 13.476], [-3.596, 1.352, 13.485], [-4.818, 1.265, 14.741], [-1.571, 3.872, 14.761], [-3.592, 3.088, 14.922], [-0.347, 0.478, 14.922], [-6.088, 3.052, 15.359], [-2.859, 0.436, 15.366], [-4.869, 4.88, 15.531], [-1.628, 2.263, 15.538], [-6.084, 4.792, 16.803], [-2.842, 2.183, 16.811], [-4.857, 1.401, 16.976], [-1.616, 4.005, 16.984], [-0.882, 1.361, 17.429], [-4.125, 3.967, 17.409], [-6.138, 3.18, 17.598], [-2.894, 0.574, 17.585]]}}, {"contact_face": "(111)", "contact_strains_percent": [0.5, -3.9], "area_angstrom2": 67.7, "formula": "B49O73V48Zn72", "electron_barrier_eV": -0.12, "hole_barrier_eV": 2.62, "interface_energy_J_per_m2": 2.64, "rough_electron_barriers_at_the_semiconductors_upper_and_lower_faces_from_the_field_in_its_middle_eV": [-0.21, -0.03], "k_mesh": [4, 4, 1], "largest_force_eV_per_angstrom": 0.114, "relaxation_settled": true, "thickest_mixed_layer_angstrom": 0.1, "contact_atoms": 97, "contact_atoms_over_3.6_angstrom_from_the_semiconductors": 57, "structure_from_the_learned_potential": {"lattice_angstrom": [[6.478, 5.226, 0.0], [-6.478, 5.226, 0.0], [-5.036, -1.074, 38.407]], "species": ["B", "B", "B", "B", "V", "V", "V", "V", "V", "V", "V", "V", "B", "B", "B", "B", "B", "B", "B", "V", "B", "V", "V", "V", "V", "V", "V", "V", "B", "B", "B", "B", "O", "O", "O", "O", "Zn", "Zn", "Zn", "Zn", "O", "Zn", "Zn", "Zn", "O", "O", "O", "O", "Zn", "O", "O", "Zn", "O", "Zn", "Zn", "Zn", "O", "Zn", "O", "Zn", "O", "Zn", "O", "O", "Zn", "O", "O", "O", "O", "Zn", "Zn", "Zn", "Zn", "Zn", "O", "Zn", "O", "Zn", "O", "Zn", "O", "Zn", "O", "Zn", "O", "Zn", "O", "Zn", "O", "Zn", "O", "Zn", "O", "Zn", "O", "Zn", "O", "Zn", "O", "Zn", "O", "Zn", "O", "Zn", "O", "Zn", "O", "Zn", "O", "Zn", "O", "Zn", "O", "Zn", "O", "Zn", "O", "Zn", "O", "Zn", "O", "Zn", "O", "Zn", "O", "Zn", "O", "Zn", "O", "Zn", "O", "Zn", "O", "Zn", "O", "Zn", "O", "Zn", "Zn", "Zn", "Zn", "O", "O", "O", "O", "Zn", "O", "Zn", "O", "O", "Zn", "Zn", "O", "Zn", "O", "Zn", "O", "Zn", "Zn", "O", "O", "O", "Zn", "Zn", "Zn", "O", "O", "Zn", "O", "O", "O", "Zn", "Zn", "Zn", "Zn", "O", "B", "O", "V", "B", "B", "B", "B", "V", "V", "V", "V", "V", "V", "B", "V", "B", "B", "B", "B", "B", "B", "B", "V", "V", "V", "V", "V", "V", "V", "V", "B", "B", "B", "B", "B", "B", "B", "B", "V", "V", "V", "V", "V", "V", "V", "V", "B", "B", "B", "B", "B", "B", "B", "B", "V", "V", "V", "V", "V", "V", "V", "V", "B", "B", "B", "B"], "cartesian_positions_angstrom": [[1.497, 6.981, -16.433], [3.126, 3.054, -16.431], [-1.74, 4.359, -16.388], [-0.136, 0.441, -16.354], [2.886, 5.267, -16.242], [-1.987, 6.566, -16.237], [1.245, 9.189, -16.22], [-0.383, 2.643, -16.191], [-4.634, 6.548, -15.824], [0.239, 5.245, -15.8], [-3.001, 2.615, -15.787], [-1.394, 9.159, -15.749], [1.622, 3.532, -15.675], [-0.023, 7.446, -15.648], [-3.259, 4.829, -15.646], [4.831, 6.119, -15.563], [-3.057, 6.085, -14.42], [1.897, 4.732, -14.382], [0.23, 8.641, -14.337], [1.589, 6.97, -14.286], [-1.448, 2.14, -14.241], [3.228, 3.025, -14.234], [-1.657, 4.431, -14.114], [-0.023, 0.451, -14.045], [0.574, 3.031, -13.918], [-4.268, 4.324, -13.805], [-1.0, 6.822, -13.767], [3.791, 5.592, -13.611], [-2.991, 2.633, -13.592], [-4.499, 6.552, -13.513], [0.468, 5.151, -13.504], [-1.254, 9.043, -13.468], [0.586, 6.336, -12.677], [5.362, 4.961, -12.558], [-4.96, 5.583, -12.513], [-1.834, 5.642, -12.286], [-1.165, 2.866, -12.11], [1.988, 3.759, -12.028], [-2.336, 7.652, -11.892], [2.291, 7.408, -11.874], [3.009, 5.521, -11.643], [-4.882, 5.131, -10.44], [4.704, 5.138, -10.392], [-1.579, 5.188, -10.383], [1.692, 8.347, -10.315], [-1.584, 3.165, -10.291], [-1.718, 8.354, -10.22], [1.648, 3.318, -10.128], [1.744, 5.274, -9.868], [-0.037, 0.525, -9.538], [-3.278, 5.762, -9.47], [-0.009, 7.82, -9.404], [-0.019, 5.834, -9.369], [0.037, 2.506, -9.347], [-3.158, 2.619, -9.223], [-3.293, 7.731, -9.19], [3.376, 5.892, -9.078], [-0.014, 10.435, -7.566], [0.007, 8.45, -7.546], [-3.254, 5.234, -7.502], [-0.01, 3.2, -7.509], [-0.024, 5.184, -7.456], [-3.231, 3.267, -7.418], [3.235, 3.2, -7.389], [3.274, 5.173, -7.272], [-4.886, 5.833, -6.598], [-1.634, 5.844, -6.569], [1.584, 5.845, -6.53], [4.933, 5.844, -6.505], [1.601, 7.834, -6.536], [-1.571, 7.822, -6.525], [-1.609, 2.594, -6.506], [1.581, 2.582, -6.502], [1.612, 5.229, -4.64], [1.616, 3.25, -4.671], [-1.624, 5.236, -4.664], [-1.616, 3.258, -4.67], [4.871, 5.217, -4.63], [-1.615, 8.466, -4.68], [-4.861, 5.234, -4.682], [1.616, 8.477, -4.686], [0.0, 2.62, -3.74], [0.0, 0.64, -3.74], [-3.239, 2.62, -3.74], [3.239, 5.866, -3.74], [3.239, 2.62, -3.74], [-3.239, 5.866, -3.74], [0.0, 7.846, -3.74], [0.0, 5.866, -3.74], [3.239, 5.233, -1.87], [3.239, 3.253, -1.87], [0.0, 5.233, -1.87], [0.0, 3.253, -1.87], [0.0, 0.008, -1.87], [0.0, 8.479, -1.87], [-3.239, 5.233, -1.87], [-3.239, 3.253, -1.87], [1.619, 2.62, -0.935], [-4.858, 5.866, -0.935], [-1.619, 2.62, -0.935], [4.858, 5.866, -0.935], [-1.619, 7.846, -0.935], [-1.619, 5.866, -0.935], [1.619, 7.846, -0.935], [1.619, 5.866, -0.935], [4.858, 5.233, 0.935], [-1.619, 8.479, 0.935], [1.619, 5.233, 0.935], [1.619, 3.253, 0.935], [-4.858, 5.233, 0.935], [1.619, 8.479, 0.935], [-1.619, 5.233, 0.935], [-1.619, 3.253, 0.935], [3.239, 2.62, 1.87], [-3.239, 5.866, 1.87], [0.0, 2.62, 1.87], [0.0, 0.64, 1.87], [0.0, 7.846, 1.87], [0.0, 5.866, 1.87], [-3.239, 2.62, 1.87], [3.239, 5.866, 1.87], [0.0, 0.008, 3.74], [0.0, 8.479, 3.74], [3.239, 5.233, 3.74], [3.239, 3.253, 3.74], [-3.239, 5.233, 3.74], [-3.239, 3.253, 3.74], [0.0, 5.233, 3.74], [0.0, 3.253, 3.74], [-1.617, 7.85, 4.66], [-1.615, 5.87, 4.676], [1.615, 2.616, 4.648], [-4.864, 5.863, 4.679], [1.614, 7.839, 4.634], [1.62, 5.861, 4.683], [-1.612, 2.609, 4.64], [4.86, 5.854, 4.702], [1.609, 5.203, 6.514], [-1.595, 5.208, 6.507], [-4.893, 5.21, 6.514], [4.881, 5.211, 6.548], [1.594, 8.456, 6.528], [-1.58, 3.226, 6.538], [1.579, 3.229, 6.549], [-1.597, 8.456, 6.573], [3.242, 7.785, 7.33], [-3.243, 5.861, 7.384], [-3.258, 7.831, 7.399], [3.233, 5.812, 7.477], [0.01, 5.825, 7.51], [0.016, 7.808, 7.482], [-0.003, 2.584, 7.506], [0.007, 0.601, 7.561], [-3.232, 5.206, 9.185], [-3.226, 3.247, 9.172], [3.194, 5.143, 9.304], [3.136, 3.173, 9.31], [0.03, 5.165, 9.341], [0.013, 10.404, 9.41], [0.061, 8.419, 9.431], [-0.012, 3.177, 9.471], [-1.642, 5.882, 10.15], [-1.654, 7.862, 10.137], [-1.727, 2.618, 10.206], [1.748, 7.779, 10.212], [4.815, 5.865, 10.248], [1.631, 5.808, 10.334], [1.593, 2.444, 10.322], [-4.782, 5.66, 10.344], [3.044, 8.004, 11.836], [-2.191, 8.622, 11.928], [-4.163, 4.862, 12.004], [-1.558, 5.548, 12.025], [4.396, 5.71, 12.071], [1.202, 5.593, 12.208], [1.988, 2.638, 12.305], [3.26, 2.905, 12.679], [-0.366, 1.951, 12.812], [2.882, 7.896, 13.676], [-0.256, 3.082, 13.694], [3.202, 5.633, 13.787], [-4.981, 4.353, 13.841], [-1.651, 6.923, 13.871], [1.247, 1.368, 13.89], [4.568, 3.908, 14.022], [-0.359, 5.233, 14.081], [1.843, 3.865, 14.296], [-3.006, 5.224, 14.39], [0.262, 7.821, 14.397], [1.667, 6.143, 14.413], [-1.362, 1.284, 14.43], [-3.177, 7.42, 14.485], [0.015, 10.036, 14.505], [-1.687, 3.523, 14.536], [1.883, 7.344, 15.785], [3.486, 3.422, 15.811], [0.25, 0.811, 15.82], [-1.394, 4.708, 15.858], [3.241, 5.623, 15.966], [-0.007, 3.006, 15.975], [-4.843, 4.322, 15.99], [-1.615, 6.933, 16.022], [0.614, 5.602, 16.392], [-4.261, 6.916, 16.4], [-2.65, 2.983, 16.43], [-1.007, 9.524, 16.429], [1.971, 3.89, 16.567], [0.37, 7.803, 16.588], [-2.896, 5.201, 16.604], [-1.267, 1.274, 16.603], [-1.015, 2.506, 17.882], [2.224, 5.116, 17.877], [-2.642, 6.426, 17.891], [0.611, 9.033, 17.886], [1.983, 7.318, 18.045], [-1.263, 4.707, 18.055], [0.363, 0.793, 18.047], [3.594, 3.405, 18.045], [0.956, 3.387, 18.482], [4.195, 5.99, 18.484], [-0.661, 7.298, 18.489], [-3.903, 4.691, 18.491], [-2.528, 2.973, 18.654], [0.707, 5.584, 18.652], [-4.153, 6.899, 18.652], [-0.908, 9.501, 18.652], [-2.275, 4.204, 19.94], [0.962, 6.813, 19.95], [2.576, 2.902, 19.946], [5.822, 5.506, 19.936], [0.715, 9.017, 20.112], [-2.522, 6.414, 20.106], [-0.9, 2.488, 20.104], [2.327, 5.1, 20.115], [-0.307, 5.077, 20.566], [2.932, 7.694, 20.536], [4.552, 3.772, 20.545], [1.307, 1.165, 20.543], [-3.791, 4.671, 20.707], [-0.552, 7.282, 20.718], [1.061, 3.37, 20.73], [4.307, 5.975, 20.702]]}, "structure_relaxed_in_r2scan": {"lattice_angstrom": [[6.478, 5.226, 0.0], [-6.478, 5.226, 0.0], [-5.01, -1.098, 38.427]], "species": ["B", "B", "B", "B", "V", "V", "V", "V", "V", "V", "V", "V", "B", "B", "B", "B", "B", "B", "B", "V", "B", "V", "V", "V", "V", "V", "V", "V", "B", "B", "B", "B", "O", "O", "O", "O", "Zn", "Zn", "Zn", "Zn", "O", "Zn", "Zn", "Zn", "O", "O", "O", "O", "Zn", "O", "O", "Zn", "O", "Zn", "Zn", "Zn", "O", "Zn", "O", "Zn", "O", "Zn", "O", "O", "Zn", "O", "O", "O", "O", "Zn", "Zn", "Zn", "Zn", "Zn", "O", "Zn", "O", "Zn", "O", "Zn", "O", "Zn", "O", "Zn", "O", "Zn", "O", "Zn", "O", "Zn", "O", "Zn", "O", "Zn", "O", "Zn", "O", "Zn", "O", "Zn", "O", "Zn", "O", "Zn", "O", "Zn", "O", "Zn", "O", "Zn", "O", "Zn", "O", "Zn", "O", "Zn", "O", "Zn", "O", "Zn", "O", "Zn", "O", "Zn", "O", "Zn", "O", "Zn", "O", "Zn", "O", "Zn", "O", "Zn", "O", "Zn", "O", "Zn", "Zn", "Zn", "Zn", "O", "O", "O", "O", "Zn", "O", "Zn", "O", "O", "Zn", "Zn", "O", "Zn", "O", "Zn", "O", "Zn", "Zn", "O", "O", "O", "Zn", "Zn", "Zn", "O", "O", "Zn", "O", "O", "O", "Zn", "Zn", "Zn", "Zn", "O", "B", "O", "V", "B", "B", "B", "B", "V", "V", "V", "V", "V", "V", "B", "V", "B", "B", "B", "B", "B", "B", "B", "V", "V", "V", "V", "V", "V", "V", "V", "B", "B", "B", "B", "B", "B", "B", "B", "V", "V", "V", "V", "V", "V", "V", "V", "B", "B", "B", "B", "B", "B", "B", "B", "V", "V", "V", "V", "V", "V", "V", "V", "B", "B", "B", "B"], "cartesian_positions_angstrom": [[1.488, 6.989, -16.448], [3.117, 3.064, -16.446], [-1.746, 4.362, -16.402], [-0.144, 0.445, -16.364], [2.888, 5.277, -16.264], [-1.993, 6.559, -16.26], [1.244, 9.188, -16.238], [-0.384, 2.643, -16.204], [-4.637, 6.549, -15.834], [0.226, 5.265, -15.806], [-3.002, 2.616, -15.807], [-1.399, 9.173, -15.747], [1.615, 3.552, -15.699], [-0.031, 7.455, -15.662], [-3.262, 4.827, -15.67], [4.829, 6.133, -15.58], [-3.056, 6.091, -14.434], [1.892, 4.741, -14.377], [0.215, 8.641, -14.345], [1.583, 6.958, -14.301], [-1.441, 2.163, -14.243], [3.209, 3.006, -14.252], [-1.665, 4.42, -14.128], [-0.026, 0.44, -14.066], [0.592, 3.031, -13.931], [-4.284, 4.317, -13.829], [-1.001, 6.814, -13.787], [3.804, 5.605, -13.628], [-2.991, 2.642, -13.61], [-4.498, 6.534, -13.511], [0.46, 5.154, -13.48], [-1.267, 9.032, -13.445], [0.573, 6.327, -12.661], [5.357, 4.937, -12.558], [-4.945, 5.578, -12.51], [-1.85, 5.667, -12.258], [-1.087, 2.848, -12.101], [1.998, 3.772, -12.028], [-2.358, 7.611, -11.88], [2.304, 7.421, -11.885], [3.032, 5.538, -11.626], [-4.877, 5.149, -10.463], [4.7, 5.148, -10.406], [-1.572, 5.182, -10.392], [1.697, 8.37, -10.311], [-1.583, 3.182, -10.277], [-1.716, 8.37, -10.216], [1.658, 3.352, -10.103], [1.756, 5.308, -9.883], [-0.037, 0.531, -9.539], [-3.276, 5.775, -9.458], [-0.007, 7.836, -9.419], [-0.016, 5.85, -9.366], [0.045, 2.518, -9.365], [-3.159, 2.634, -9.229], [-3.286, 7.747, -9.193], [3.384, 5.911, -9.061], [-0.016, 10.441, -7.587], [0.01, 8.458, -7.538], [-3.254, 5.237, -7.515], [-0.011, 3.202, -7.502], [-0.024, 5.184, -7.476], [-3.232, 3.274, -7.405], [3.239, 3.203, -7.375], [3.277, 5.174, -7.278], [-4.887, 5.837, -6.596], [-1.631, 5.845, -6.567], [1.582, 5.847, -6.527], [4.937, 5.846, -6.499], [1.601, 7.834, -6.543], [-1.566, 7.821, -6.53], [-1.609, 2.595, -6.513], [1.58, 2.585, -6.509], [1.611, 5.228, -4.65], [1.616, 3.249, -4.665], [-1.624, 5.235, -4.675], [-1.617, 3.257, -4.664], [4.872, 5.216, -4.638], [-1.615, 8.464, -4.673], [-4.862, 5.234, -4.695], [1.616, 8.477, -4.68], [0.0, 2.62, -3.74], [0.0, 0.64, -3.74], [-3.239, 2.62, -3.74], [3.239, 5.866, -3.74], [3.239, 2.62, -3.74], [-3.239, 5.866, -3.74], [0.0, 7.846, -3.74], [0.0, 5.866, -3.74], [3.239, 5.233, -1.87], [3.239, 3.253, -1.87], [0.0, 5.233, -1.87], [0.0, 3.253, -1.87], [0.0, 0.008, -1.87], [0.0, 8.479, -1.87], [-3.239, 5.233, -1.87], [-3.239, 3.253, -1.87], [1.619, 2.62, -0.935], [-4.858, 5.866, -0.935], [-1.619, 2.62, -0.935], [4.858, 5.866, -0.935], [-1.619, 7.846, -0.935], [-1.619, 5.866, -0.935], [1.619, 7.846, -0.935], [1.619, 5.866, -0.935], [4.858, 5.233, 0.935], [-1.619, 8.479, 0.935], [1.619, 5.233, 0.935], [1.619, 3.253, 0.935], [-4.858, 5.233, 0.935], [1.619, 8.479, 0.935], [-1.619, 5.233, 0.935], [-1.619, 3.253, 0.935], [3.239, 2.62, 1.87], [-3.239, 5.866, 1.87], [0.0, 2.62, 1.87], [0.0, 0.64, 1.87], [0.0, 7.846, 1.87], [0.0, 5.866, 1.87], [-3.239, 2.62, 1.87], [3.239, 5.866, 1.87], [0.0, 0.008, 3.74], [0.0, 8.479, 3.74], [3.239, 5.233, 3.74], [3.239, 3.253, 3.74], [-3.239, 5.233, 3.74], [-3.239, 3.253, 3.74], [0.0, 5.233, 3.74], [0.0, 3.253, 3.74], [-1.616, 7.851, 4.675], [-1.614, 5.871, 4.665], [1.614, 2.616, 4.663], [-4.866, 5.864, 4.668], [1.612, 7.837, 4.647], [1.62, 5.859, 4.674], [-1.611, 2.608, 4.651], [4.86, 5.852, 4.693], [1.604, 5.204, 6.52], [-1.594, 5.212, 6.511], [-4.9, 5.21, 6.517], [4.884, 5.213, 6.553], [1.585, 8.457, 6.524], [-1.58, 3.232, 6.529], [1.568, 3.23, 6.549], [-1.595, 8.459, 6.573], [3.242, 7.786, 7.334], [-3.248, 5.868, 7.36], [-3.263, 7.836, 7.408], [3.233, 5.814, 7.461], [0.008, 5.83, 7.504], [0.015, 7.812, 7.512], [-0.015, 2.591, 7.536], [0.004, 0.607, 7.559], [-3.241, 5.21, 9.169], [-3.231, 3.256, 9.15], [3.199, 5.155, 9.304], [3.13, 3.188, 9.299], [0.019, 5.171, 9.354], [0.004, 10.416, 9.429], [0.058, 8.431, 9.447], [-0.045, 3.18, 9.487], [-1.661, 5.908, 10.116], [-1.665, 7.883, 10.166], [-1.767, 2.651, 10.287], [1.756, 7.786, 10.226], [4.807, 5.882, 10.256], [1.634, 5.822, 10.312], [1.58, 2.455, 10.315], [-4.78, 5.672, 10.325], [3.096, 8.07, 11.79], [-2.201, 8.662, 11.932], [-4.147, 4.868, 11.983], [-1.479, 5.58, 11.999], [4.398, 5.693, 12.083], [1.156, 5.574, 12.19], [1.997, 2.599, 12.251], [3.239, 2.915, 12.676], [-0.353, 1.964, 12.802], [2.896, 7.894, 13.683], [-0.236, 3.073, 13.699], [3.166, 5.647, 13.798], [-4.994, 4.367, 13.826], [-1.647, 6.925, 13.89], [1.23, 1.38, 13.894], [4.538, 3.928, 14.044], [-0.366, 5.237, 14.082], [1.853, 3.902, 14.351], [-2.988, 5.225, 14.401], [0.243, 7.834, 14.416], [1.641, 6.157, 14.415], [-1.379, 1.294, 14.442], [-3.198, 7.416, 14.464], [0.006, 10.042, 14.483], [-1.674, 3.527, 14.536], [1.878, 7.355, 15.793], [3.484, 3.417, 15.841], [0.244, 0.809, 15.82], [-1.395, 4.704, 15.871], [3.227, 5.631, 15.973], [-0.002, 2.994, 15.98], [-4.847, 4.323, 15.981], [-1.617, 6.94, 16.027], [0.61, 5.614, 16.411], [-4.268, 6.923, 16.412], [-2.659, 2.984, 16.449], [-1.017, 9.526, 16.437], [1.969, 3.892, 16.581], [0.368, 7.81, 16.598], [-2.896, 5.198, 16.6], [-1.266, 1.273, 16.612], [-1.015, 2.5, 17.883], [2.22, 5.111, 17.894], [-2.64, 6.422, 17.894], [0.611, 9.03, 17.886], [1.989, 7.318, 18.051], [-1.256, 4.703, 18.065], [0.373, 0.789, 18.049], [3.599, 3.412, 18.05], [0.958, 3.38, 18.498], [4.194, 5.984, 18.499], [-0.659, 7.287, 18.495], [-3.904, 4.685, 18.503], [-2.517, 2.97, 18.665], [0.713, 5.58, 18.662], [-4.143, 6.896, 18.659], [-0.899, 9.499, 18.66], [-2.266, 4.194, 19.944], [0.972, 6.799, 19.956], [2.586, 2.89, 19.955], [5.828, 5.492, 19.939], [0.732, 9.004, 20.114], [-2.505, 6.406, 20.105], [-0.881, 2.478, 20.105], [2.344, 5.092, 20.133], [-0.294, 5.058, 20.58], [2.94, 7.681, 20.547], [4.564, 3.751, 20.553], [1.318, 1.154, 20.552], [-3.775, 4.661, 20.717], [-0.532, 7.273, 20.722], [1.079, 3.354, 20.745], [4.323, 5.966, 20.707]]}}], "notes_on_the_results": {"notes": ["at electron barriers under 0.37 eV the Fermi level is inside r²SCAN's own conduction band, whose electrons may hold the barrier up", "the search could add or remove atoms at the chemical potentials given, as if from a reservoir, and the interface energy includes what that gained; had the two crystals been their only source, with pure elements left over, the same cells would give 2.88 J/m², or less if those elements reacted in turn"]}, "run_times": ["structure search with the learned potential PET-MAD, 3 runs (104 to 242 atoms): 373 to 1,141 s each on 16 vCPUs (AMD EPYC, Intel Xeon).", "r²SCAN relaxation in our DFT code, 3 runs (104 to 242 atoms): 129 to 391 s each on 16 vCPUs (AMD EPYC).", "r²SCAN single point in our DFT code (225 atoms): 1,280 s on 16 vCPUs (AMD EPYC).", "r²SCAN single point in our DFT code (104 atoms): 226 s on 16 vCPUs (Intel Xeon).", "r²SCAN single point in our DFT code (242 atoms): 845 s on 60 vCPUs (AMD EPYC)."]}